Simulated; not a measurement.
{"formula": "Ru(NH3)4(HSO3)2", "space_group": "P2_1/c", "property": "Mössbauer parameters", "of": {"nucleus": "99Ru"}, "method": {"name": "r²SCAN+rVV10", "program": "dft", "known_error": "In our tests its isomer shifts missed 11 measured ones by 0.06 mm/s on average, of a range of 1.9."}, "notes": ["The parameters are for atoms at rest. Velocities are for the γ ray of 89.4 keV. The coupling is eQVzz, for the excited level's tabulated quadrupole moment Q of +231 mb (Stone, IAEA, INDC(NDS)-0833, 2021).", "The isomer shift is against Ru metal, from the density at the nucleus by a straight line that is fitted to the measured shifts of 11 sites. Four of those are complex ions, which we calculated in salts of our own choice. We haven't compared this nucleus's calculated couplings with measured ones.", "The remaining notes are on the crystal's structure and ground state.", "In a crystal of molecules, the gap in r²SCAN+rVV10 was typically 35 to 45% narrower than by G₀W₀ in our tests."], "structure": {"cell": {"a": 6.148, "b": 6.864, "c": 11.573, "beta": 115.68}, "sites": [["Ru", "2a", 0, 0, 0], ["O", "4e", 0.0507, 0.0956, 0.6425], ["O", "4e", 0.2998, 0.7175, 0.3726], ["O", "4e", 0.3217, 0.6103, 0.0575], ["N", "4e", 0.1735, 0.1878, 0.9176], ["N", "4e", 0.3162, 0.0082, 0.1786], ["H", "4e", 0.0906, 0.1814, 0.3845], ["H", "4e", 0.1776, 0.1194, 0.8404], ["H", "4e", 0.2234, 0.5327, 0.0903], ["H", "4e", 0.3299, 0.1367, 0.2251], ["H", "4e", 0.3469, 0.2193, 0.9808], ["H", "4e", 0.3204, 0.5982, 0.7415], ["H", "4e", 0.4711, 0.501, 0.6673], ["S", "4e", 0.1412, 0.7398, 0.9358]], "relaxed_in": "r²SCAN+rVV10", "starting_structure": "a measured one from the Crystallography Open Database"}, "values": {"sites": {"Ru": {"isomer_shift_mm_per_s": -0.49, "quadrupole_coupling_mm_per_s": -0.13, "Vzz_1e21_V_per_m2": -1.65, "asymmetry": 0.58, "Vzz_axis": "at 66° to its shortest bond (to N)"}}}, "ground_state": {"method": "r²SCAN+rVV10", "program": "dft", "energy_above_hull_meV_per_atom": 64, "magnetic_order": "none"}, "notes_on_the_results": {"notes": ["By Löwdin's projections, Ru's d orbitals hold 7.20 electrons, and dxy + dx²−y² − (dxz + dyz)/2 − dz² is −0.04, with z along the axis of Vzz. These counts move charge from anions to cations, so they compare only between sites with like neighbours, and to about 0.03 electron. A positive imbalance makes Vzz more positive, but uneven p orbitals, which aren't counted, often outweigh it."]}, "run_times": {"this_property": ["r²SCAN+rVV10 single point with electric field gradients (54 atoms, 90 k-points): 9 s on 16 vCPUs (AMD EPYC).", "r²SCAN+rVV10 single point (54 atoms, 90 k-points): 30 s on 16 vCPUs (Intel Xeon).", "Together these used 10 vCPU-minutes."]}}